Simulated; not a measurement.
{"formula": "AcInO3", "space_group": "Pnma", "property": "relaxed structure and formation energy", "method": {"name": "r²SCAN", "program": "dft", "known_error": "On oxides and halides in our tests, it missed measured formation enthalpies by 0.07 eV per atom and volumes by 1% on average."}, "notes": ["A learned potential took the relaxation's first steps, and DFT finished it. No distortion of lower symmetry was looked for, except any that an order of spins or orbitals brings, so the crystal may be unstable against one.", "The values with spin–orbit coupling rest on a further run, with no atom moved. All the others leave it out.", "The hull is built from a list of measured and predicted phases of these elements, in the same method. Most of those were relaxed by a learned potential and then loosely by DFT, which in a few left the potential's cell as it was.", "A label such as O1 counts that element's sites, in the structure's order.", "The formation energy is relative to tetragonal In, fcc Ac and O₂ molecules.", "Actinium has no stable isotope, so this crystal is radioactive.", "The gap in r²SCAN is typically 20 to 30% too narrow, by our tests."], "structure": {"cell": {"a": 5.998, "b": 8.363, "c": 5.875}, "sites": [["In", "4a", 0, 0, 0], ["Ac", "4c", 0.0446, 0.25, 0.4888], ["O", "4c", 0.468, 0.25, 0.594], ["O", "8d", 0.2061, 0.5506, 0.7051]], "relaxed_in": "r²SCAN", "before_relaxation": {"source": "a calculated one from the Open Quantum Materials Database", "space_group": "Pnma", "cell": {"a": 6.035, "b": 8.359, "c": 5.857}, "sites": [["In", "4a", 0, 0, 0], ["Ac", "4c", 0.0498, 0.25, 0.4878], ["O", "4c", 0.4627, 0.25, 0.5995], ["O", "8d", 0.2015, 0.5529, 0.6998]]}}, "values": {"formation_energy_eV_per_atom": -2.79, "energy_above_hull_meV_per_atom": 0, "cohesive_energy_eV_per_atom": 5.68, "band_gap_eV": 3.14, "gap_is_direct": true, "least_direct_gap_eV": 3.14, "density_g_per_cm3": 8.79, "volume_Å3_per_atom": 14.73, "magnetic_order": "none", "formation_energy_with_spin_orbit_eV_per_atom": -2.786, "band_gap_with_spin_orbit_eV": 3.14, "least_direct_gap_with_spin_orbit_eV": 3.14, "dimensions_of_bonding": 3, "is_polar": false, "nearest_neighbours_Å": {"In–O": 2.17, "Ac–O": 2.49}, "neighbours": {"In": "6 O (4 at 2.17 and 2 at 2.18 Å) [InO₆ octahedron]", "Ac": "8 O at 2.49 to 2.98 Å [2 more O at 3.45 to 3.51 Å]", "O1": "2 In at 2.17 Å (149° apart) and 2 Ac at 2.49 and 2.61 Å", "O2": "2 In at 2.17 and 2.18 Å (150° apart) and 3 Ac (1 at 2.52, 1 at 2.79 and 1 at 2.98 Å)"}, "shortest_distances_of_other_pairs_Å": {"In–Ac": 3.44}, "lowest_mixture_of_other_formulas": [{"formula": "Ac3InO6", "space_group": "Cmc2_1", "share_of_atoms": 0.667, "formation_energy_eV_per_atom": -3.165, "structure_is_by_analogy": true}, {"formula": "In2O3", "space_group": "Ia-3", "share_of_atoms": 0.333, "formation_energy_eV_per_atom": -1.851, "structure_is_from": "the Materials Project"}], "energy_above_that_mixture_meV_per_atom": -63}, "notes_on_the_results": {"notes": ["Through its 6 O, In shares faces with 2 Ac, edges with 4 Ac, and corners with 6 In (In–O–In 149 to 150°) and 2 Ac. Through its 8 O, Ac shares faces with 2 In, edges with 4 In and 4 Ac, and corners with 2 In and 6 Ac.", "Learned potentials relaxed some other structures of this formula and put them higher, and DFT didn't calculate them. The nearest are in space groups P6_3cm and Pm-3m, and are estimated to lie about 75 and 165 meV per atom higher.", "The relaxed crystal is itself among the listed phases, one built by analogy with a form of LaInO₃.", "No moments survive from a start with parallel spins.", "The band gap is direct, at Γ."]}, "run_times": {"relaxation_and_ground_state": ["The learned potential PET-MAD, first guess at the structure, which DFT may not use (20 atoms): 8 s on 4 vCPUs (AMD EPYC).", "r²SCAN single point, 3 runs (20 atoms): from 35 s (24 k-points) to 71 s (36 k-points, spin-polarised) on 4 vCPUs (Intel Xeon), summing to 2.6 min.", "r²SCAN relaxation (20 atoms, 36 k-points, 7 steps): 68 s on 16 vCPUs (Intel Xeon).", "r²SCAN single point with band energies (20 atoms, 36 k-points, bands at 72 k-points): 21 s on 16 vCPUs (Intel Xeon).", "r²SCAN single point with band energies (20 atoms, 36 k-points, bands at 4 k-points): 36 s on 4 vCPUs (Intel Xeon).", "r²SCAN+SOC single point with band energies (20 atoms, 24 k-points, bands at 11 k-points): 2.0 min on 16 vCPUs (Intel Xeon).", "Together these used 69 vCPU-minutes."]}}